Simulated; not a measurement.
{"formula": "YIn(PO4)2", "space_group": "I-4m2", "property": "refractive index and optical absorption", "method": {"name": "r²SCAN by independent particles, moved to HSE06's gap, without excitons, local fields, phonons or spin–orbit coupling", "program": "dft", "known_error": "In our tests on 54 crystals with direct gaps over 1.2 eV, it missed the refractive index measured below the gap by 3% on average, while Abbe numbers were about a quarter too high, and absorption near the edge was often only half the measured."}, "notes": ["The remaining notes are on the crystal's structure and ground state.", "The gap in r²SCAN is typically 20 to 30% too narrow, by our tests."], "values": {"refractive_index_at_long_wavelengths": 1.75, "electronic_permittivity": 3.06, "refractive_index_at_589_nm": 1.77, "refractive_index_at_589_nm_by_polarisation": {"across c": 1.74, "along c": 1.81}, "birefringence_at_long_wavelengths": 0.066, "birefringence_at_589_nm": 0.067, "abbe_number": 64, "onset_of_direct_absorption_at_1_per_μm_eV": 5.99, "onset_above_band_gap_eV": 0.7, "onset_of_direct_absorption_at_10_per_μm_eV": 6.68, "direct_absorption_at_589_nm_per_μm": 0, "efficiency_of_an_ideal_solar_cell_0.5_μm_thick_by_direct_absorption_percent": 0.0}, "structure": {"cell": {"a": 6.817, "c": 5.949}, "sites": [["Y", "2a", 0, 0, 0], ["In", "2c", 0, 0.5, 0.25], ["P", "2b", 0, 0, 0.5], ["P", "2d", 0, 0.5, 0.75], ["O", "8i", 0.1774, 0, 0.6614], ["O", "8i", 0.3258, 0, 0.085]], "relaxed_in": "r²SCAN", "starting_structure": "a calculated one, made by putting other elements into a structure from the Materials Project or the Crystallography Open Database and relaxing it with the learned potential PET-OMat"}, "ground_state": {"method": "r²SCAN", "program": "dft", "energy_above_hull_meV_per_atom": 28, "magnetic_order": "none"}, "notes_on_the_results": {"notes": ["Every transition is moved up by 1.15 eV, which makes the least direct gap 5.29 eV, as in HSE06. That is also its band gap.", "The transition across r²SCAN's least direct gap, at Γ, is forbidden or nearly so: its Kane energy 2|p|²/m is under 0.01 eV. The first transition at that point whose mean Kane energy is 1 eV or more lies 1.00 eV higher.", "Direct absorption that is under 1 per μm, but can still matter in a thick piece, begins at the least direct gap of 5.29 eV.", "Some polarisation reaches 1 per μm at 5.94 eV, and at 6.56 eV all of them do, a spread of 0.62 eV. By axis, it is first reached at 5.94 eV across c and 6.56 eV along c.", "Up to 12 eV, the mean ε₂, smoothed, has peaks of 1.2 at 7.3 eV, 1.7 at 8.8 eV, 4.2 at 10.2 eV and 4.2 at 11.3 eV.", "The onsets share the error of HSE06's gap. In our tests on crystals other than halides to which it gave 4 to 6 eV, HSE06 missed 14 measured band gaps by 0.4 eV on average, nearly always too narrow, and 28 edges of absorption by as much, either way."]}, "run_times": {"this_property": ["HSE06 single point (12 atoms, 32 k-points): 11 s on 16 vCPUs (AMD EPYC).", "r²SCAN single point with independent-particle optics, 2 runs (12 atoms, 5×5×5 k-mesh): 11 s (1 k-point for the optics, 25 empty bands) and 58 s (38 empty bands) on 4 vCPUs (AMD EPYC).", "Together these used 7.5 vCPU-minutes."]}}